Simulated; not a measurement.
{"formula": "ZnTa2O6", "space_group": "Pbcn", "property": "point defect", "of": {"defect": "Ta vacancy", "site": ["Ta", "4c", 0, 0.7802, 0.25]}, "method": {"name": "r²SCAN supercell at one k-point, searched from several starting structures in PBEsol, corrected for its size, and set against HSE06's band edges", "program": "VASP 6.6.1, with our DFT code for the band edges and the permittivity, and pydefect 0.10.1 for the correction", "known_error": "This sort of defect wasn't checked systematically, but donors' levels deeper than 0.1 eV were 0.4 eV from measured ones on average, and anion vacancies' 0.6 eV; formation energies were 0.5 eV off for Schottky and Frenkel pairs, nearly all in halides, and a like calculation of neutral oxygen vacancies was 0.8 eV off."}, "notes": ["Each charge's spin was chosen at a k-point that splits degenerate levels, and in PBEsol unless another came close there, so a higher one may be the true one. Only the nearest neighbours are listed, so longer bonds may be left out. In such a compound of Ta, HSE06's gap may be too wide as well as too narrow, and the levels' depths err with it. The edges' error also passes into the formation energies of charged states, and of those with a shallow or localised carrier.", "The remaining notes are on the crystal's structure and ground state.", "In a wide-gap oxide of Ti, V, Nb, Ta, Mo or W, the gap in r²SCAN is typically 0 to 15% below the measured edge of absorption, by our tests."], "caution": "Some of these results are doubtful; see the notes after them.", "structure": {"cell": {"a": 4.707, "b": 17.119, "c": 5.059}, "sites": [["Zn", "4c", 0, 0.1022, 0.25], ["Ta", "4c", 0, 0.444, 0.25], ["Ta", "4c", 0, 0.7802, 0.25], ["O", "8d", 0.2187, 0.4646, 0.5719], ["O", "8d", 0.2299, 0.1286, 0.5987], ["O", "8d", 0.239, 0.2106, 0.0738]], "relaxed_in": "r²SCAN", "starting_structure": "a measured one from the Crystallography Open Database"}, "values": {"host_band_gap_eV": 4.65, "stable_charges": null, "transition_levels": [{"charges": "+3/+2", "above_valence_band_eV": 1.03, "below_conduction_band_eV": 3.62}, {"charges": "+2/+1", "above_valence_band_eV": null, "below_conduction_band_eV": null}, {"charges": "+1/0", "above_valence_band_eV": null, "below_conduction_band_eV": null}, {"charges": "0/-1", "above_valence_band_eV": 1.62, "below_conduction_band_eV": 3.03}, {"charges": "-1/-5", "above_valence_band_eV": 1.66, "below_conduction_band_eV": 2.99}], "formation_energy_with_fermi_level_at_valence_band_top_eV": {"+3": 4.27, "+2": 5.3, "+1": null, "0": 7.57, "-1": 9.19, "-2": 11.03, "-3": 12.78, "-5": 15.82}, "formation_energy_with_fermi_level_in_mid_gap_eV": 4.19, "growth_for_these_energies": {"favours_the_defect": "most", "chemical_potentials_from_elements_at_0_K_eV": {"Ta": -8.18}, "in_equilibrium_with": ["O₂ gas at 1000 K and 1 bar", "solid Zn₃Ta₂O₈ from the Materials Project"]}, "opposite_growth": {"chemical_potentials_from_elements_at_0_K_eV": {"Ta": -2.04}, "in_equilibrium_with": ["elemental Zn", "solid Ta₂O₅ (structure by analogy)"], "adds_to_formation_energy_eV": 6.14}, "unpaired_electrons": {"+3": 2, "+2": 1, "+1": 0, "0": 1, "-1": 2, "-5": 0}, "capture_of_a_carrier": {"charge_before": -1, "captures": "electron", "zero_phonon_line_eV": 2.81, "relaxation_energy_eV": 1.57, "mean_phonon_energy_meV": 82, "huang_rhys_factor": null, "classical_barrier_to_nonradiative_capture_eV": 0.25, "emission_peak_if_radiative_eV": 1.24, "emission_width_at_300_K_eV": 0.88}}, "ground_state": {"method": "r²SCAN", "program": "our DFT code", "energy_above_hull_meV_per_atom": 0, "magnetic_order": "none"}, "notes_on_the_results": {"notes": ["Charges from +3 to −5 were calculated, in a supercell of 144 atoms whose images lie 10.1 Å apart. There, at one mean-value k-point, away from Γ, VASP relaxed 77 defect structures with PBEsol, and then, with r²SCAN, the best at each charge that the defect held. A relaxation stops, often at its first step in the second functional, once it is predicted to gain under 4 meV more in the first or 8 meV in the second, and that gain is counted. One that runs out of steps may have up to 50 meV left. The size correction (after Kumagai and Oba) uses a static permittivity of 27 to 52 by axis. Of two sites it is on the one that is lowest at a charge of −5, by 0.89 eV in PBEsol. Its other charges were started only there, and on another site its levels may differ.", "Aligned by the mean electrostatic potential, HSE06's valence-band top lies 0.80 eV below r²SCAN's, and its conduction-band bottom 0.35 eV above r²SCAN's, whose gap is 3.50 eV with the supercell's settings. These values leave out spin–orbit coupling, which narrows the ground state's gap by 0.09 eV. Unless it is said below, a deep level stays put while those edges move, so its depth changes by that edge's shift.", "The level (−1/−5) takes more than one electron at once (negative U), and there the charge −2 lies 0.18 eV higher, −3 lies 0.27 eV higher and −4 lies 0.53 eV higher with its hole self-trapped (and its self-interaction taken out).", "At a charge of −5, its 6 nearest O (at first 1.93 to 2.05 Å away) move about 0.25 Å outwards. At a charge of −1, with two unpaired electrons and 88% of the atoms' spin on two O, one O atom nearby moves 1.6 Å, and then has 1 O at 1.24 Å. At a charge of 0, with one unpaired electron and 91% of the atoms' spin on three O, one O atom nearby moves 1.8 Å, into the empty site, and then has 2 O at 1.37 Å. At a charge of +2, with one unpaired electron and 76% of the atoms' spin on two O, one O atom nearby moves 2.9 Å, into the empty site, and then has 2 O at 1.33 to 1.40 Å, and 5 atoms have between them formed 3 O–O bonds of 1.33 to 1.44 Å. At a charge of +3, with two unpaired electrons and 92% of the atoms' spin on four O, one O atom nearby moves 1.0 Å, and then has 1 O at 1.33 Å, while 5 other O atoms move 0.6 to 1.0 Å, and 6 atoms have between them formed 3 O–O bonds of 1.33 to 1.45 Å.", "At a charge of +1 it or the atoms near it can rearrange, but the best such structure that was found misses being stable by 0.26 eV where it comes nearest: one O atom nearby moves 1.9 Å, into the empty site, and then has 2 O at 1.43 Å, and 4 atoms have between them formed 3 O–O bonds of 1.42 to 1.47 Å.", "At a charge of −1 the defect can capture an electron from the conduction-band bottom, which frees 2.81 eV. The atoms then move, by 5.5 amu^½ Å in mass-weighted distance, and give 1.57 eV to phonons, so the emission peaks at 1.24 eV. Of that relaxation, 0.23 eV is the correction for the cell's size, mostly for the ions' polarisation beyond it. The motion and its forces are only those within the cell. By the forces that set off that motion, the phonons' mean energy is 82 meV, and so the Huang–Rhys factor is 19. That makes the band 0.85 eV wide at half its height in the cold, and 0.88 eV at 300 K. The two states' parabolas cross 0.25 eV up, which is the classical barrier to capture without light. Any error in HSE06's gap passes into these energies. This capture is at the level (−1/−2), 1.84 eV above the valence-band top and 2.81 eV below the conduction-band bottom. That isn't among the levels above, since the state at a charge of −2 misses being stable by 0.18 eV where it comes nearest. In that state, with one unpaired electron and 86% of the atoms' spin on two O, one O atom nearby moves 1.3 Å, and then has 1 O at 1.35 Å. Stiff modes rule the phonons' mean energy, and far softer ones the atoms' motion, so that Huang–Rhys factor can't be trusted. The electron is taken from its band's edge, though by this method it first traps itself in this crystal, by perhaps 0.28 eV, which would lower the zero-phonon line by as much. In our tests in GaN, this method's emission peaks were 0.15 to 0.9 eV too low.", "At a charge of 0 at least one starting structure didn't settle, or rearranged the whole cell, and is left out. At a charge of −3 or above, the vacancy's holes can bond the anions around it in many ways. So further starting structures brought those anions together, or moved one towards the empty site. The most promising new structures, if any, were also relaxed in r²SCAN, and count where it finds them clearly lower. A still lower one isn't ruled out. At a charge of −5 the correction for the cell's size is 1.2 eV. It takes the charge as a point, and hasn't been tested here at so high a charge, so what rests on that state is less sure than usual.", "The closed shell at a charge of +1 came out unstable beside a stable open one, from whose structure it wasn't started. So a lower form or spin of it may have been missed, and its energy and levels aren't settled. With the Fermi level at the conduction-band bottom, Zn on Ta's site and a distant vacancy of Zn together cost 1.6 eV less, so there this vacancy may turn into such a pair.", "These numbers aren't settled, and are only for information. The charges that came out stable are +3, +2, 0, −1 and −5. With the Fermi level at the valence-band top, the formation energy came out at 6.70 eV at a charge of +1. Counted from the valence-band top, the runs put the level (+2/0) at 1.14 eV.", "With the Fermi level at the valence-band top, the formation energy is 14.69 eV at a charge of −4. By these runs that charge is never stable.", "O₂ is taken as no richer than at 1000 K and 1 bar, and all else is at 0 K. With the Fermi level less than 1.49 eV below the conduction-band bottom its energy is below zero, so it would form until it had pushed the Fermi level back."]}, "run_times": {"this_property": ["Our DFT code, r²SCAN single point (36 atoms, 24 k-points): 17 s on 4 vCPUs (AMD EPYC).", "Our DFT code, HSE06 single point with band energies (36 atoms, 18 k-points, bands at 5 k-points): 3.6 min on 16 vCPUs (AMD EPYC).", "Our DFT code, r²SCAN single point with band energies (36 atoms, 50 k-points, bands at 4 k-points): 11 s on 16 vCPUs (AMD EPYC).", "Our DFT code, r²SCAN DFPT Γ-point phonons, permittivity and Born charges with their ground state (36 atoms, 24 k-points, further k-points of its own for the field's response): 2.3 min on 16 vCPUs (AMD EPYC).", "pydefect, finite-size charge corrections, 97 runs: 2 to 8 s each on 4 vCPUs, summing to 4.6 min.", "Its runs, timed or not, include those on the perfect crystal, and any on an element, but not those behind its hull of competing phases."]}}